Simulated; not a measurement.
{"formula": "Ca6P3N", "space_group": "R-3", "property": "spin–orbit splittings at the band edges", "method": {"name": "r²SCAN with spin–orbit coupling", "program": "dft", "known_error": "In our tests on 11 semiconductors with no atom heavier than tellurium, r²SCAN's split-off energies were typically 5% under the measured ones (in Carrier and Wei, arXiv:cond-mat/0403409), while its gaps are usually too narrow, and its spin splittings have had only one test against measurement (Sakano et al., arXiv:1205.3005)."}, "notes": ["The bands, and so the gap, were made self-consistent with spin–orbit coupling, with no atom moved.", "The crystal has an inversion, which with time reversal keeps every level twofold, so no band's spins are split.", "Coordinates of k are in the reciprocal axes of the conventional cell.", "The remaining notes are on the crystal's structure and ground state.", "The gap in r²SCAN+rVV10 is typically 20 to 30% too narrow, by our tests."], "values": {"r²SCAN_gap_without_the_coupling_eV": 1.73, "r²SCAN_gap_with_the_coupling_eV": 1.73, "valence_top_at": "zone-boundary point k = (0.5, 0.5, 0)", "conduction_bottom_at": "Γ", "valence_spin_splitting_meV": 0, "valence_spin_splitting_coefficient_α_eV_Å": 0, "conduction_spin_splitting_meV": 0, "conduction_spin_splitting_coefficient_α_eV_Å": 0}, "structure": {"cell": {"a": 11.776, "c": 12.91}, "sites": [["Ca", "18f", 0.0298, 0.1842, 0.3942], ["Ca", "18f", 0.0313, 0.1975, 0.9016], ["P", "18f", 0.0462, 0.2708, 0.6912], ["N", "3a", 0, 0, 0], ["N", "3b", 0, 0, 0.5]], "relaxed_in": "r²SCAN+rVV10", "starting_structure": "a calculated one from the Alexandria database"}, "ground_state": {"method": "r²SCAN+rVV10", "program": "dft", "energy_above_hull_meV_per_atom": 72, "magnetic_order": "none"}, "notes_on_the_results": {"notes": ["Without the coupling, neither edge is a threefold level that lies clear of the other bands, so no split-off energy is given."]}, "run_times": {"this_property": ["r²SCAN single point (20 atoms, 3×3×3 k-mesh): 8 s on 4 vCPUs (AMD EPYC).", "r²SCAN single point (20 atoms, 81 k-points): 12 s on 16 vCPUs (AMD EPYC).", "r²SCAN single point with band energies, 2 runs (20 atoms, 3×3×3 k-mesh): 18 s (bands at 31 k-points) and 19 s (bands at 48 k-points) on 16 vCPUs.", "r²SCAN+SOC single point with band energies (20 atoms, 3×3×3 k-mesh, with a search for the band edges over many further k-points): 17 s on 16 vCPUs (AMD EPYC).", "Together these used 18 vCPU-minutes."]}}